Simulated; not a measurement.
{"material": "amorphous Ga₄₅In₃₀Zn₂₅ oxide", "family": "amorphous oxide semiconductors", "design": {"base": "Ga", "second": "In", "second_percent": 30, "third": "Zn", "third_percent": 25, "fourth": null, "fourth_percent": 0}, "nominal_atomic_percent": {"Ga": 18.95, "In": 12.63, "O": 57.89, "Zn": 10.53}, "method": "One cell of this glass, which learned potentials quenched from the melt and DFT then relaxed. One cell's values scatter about the glass's. Springs kept the hot anions from pairing. So fast a quench leaves more disorder than a real glass has, and the composition may really crystallise or unmix. VASP then calculated the cells in r²SCAN+rVV10 at one k-point, without spin. A cell counts as relaxed if no force is over 0.15 eV/Å. A learned potential proposes how the ions follow a strain or a field, and directions in which it slides are pinned. That can leave one cell's modulus a fifth too high. The moduli are Voigt's averages, an upper bound. Neighbours are counted within 1.32 times the cation's usual distance to its three nearest anions, and their means are over the cations. The mean bond length averages each kind of bond's median. The formation energy is from the elements' crystals and molecules, whose runs had their own cutoff and k-meshes, with no correction. The electrons' responses are plain r²SCAN's. ε∞ is from our DFT code, by perturbation theory on a 3×3×3 mesh, with the cells as VASP had relaxed them. The ions' part of κ is VASP's, with Born charges from a finite field at one k-point. The spectrum is VASP's, of independent electrons on a 3×3×3 mesh, with the empty bands raised by HSE06's shift. Tauc's line is fitted where α is 30,000 to 200,000 per cm, and no gap is given where it ends well below the cells' lowest transitions. The index is at 633 nm, from our DFT code's ε∞, with that spectrum's dispersion.", "check_against_measurements": {"summary": "Against measurements on dense films and bulk glasses of oxides and oxynitrides, this method's mean error, and its root-mean-square error in a change, were: density 1% low and 5% (45 cases); Young's modulus 18% low and 21% (29 cases); index 1% high and 3% (34 cases); dielectric constant κ 3% low and 37% (76 cases); Tauc gap 13% low and 23% (31 cases, and 1 with no value). Over amorphous materials of all sorts, they were 1% high and 2% for 50 bond lengths, and 1% high and 13% for 53 coordination numbers. No formation energy or thermal conductivity was compared. Those cases had ε∞ from VASP's finite field at one k-point, so the index and κ with our DFT code's ε∞ haven't been compared with measurements.", "properties": {"density": {"bar": "met", "least_change_taken_as_resolved": "12%"}, "Young's modulus": {"bar": "missed, with an error in a change of 21% (23% among films), against a bar of 11% and 64% for predicting no change", "least_change_taken_as_resolved": "26%"}, "refractive index": {"bar": "missed, with an error in a change of 4.1% among films, against a bar of 3.5% and 19% for predicting no change", "least_change_taken_as_resolved": "7%"}, "dielectric constant κ": {"bar": "missed, with an error in a change of 37% (45% among films), against a bar of 15% and 90% for predicting no change", "least_change_taken_as_resolved": "57%"}, "mean bond length": {"bar": "missed, with an error in a change of 2.7% among films, against a bar of 2% and 22% for predicting no change", "least_change_taken_as_resolved": "4%"}, "mean coordination number": {"bar": "missed, with an error in a change of 13% (15% among films), against a bar of 10% and 69% for predicting no change", "least_change_taken_as_resolved": "17%"}}}, "atoms_in_the_cell": {"Ga": 19, "In": 13, "O": 58, "Zn": 10}, "density_g_per_cm3": 5.837, "youngs_modulus_gpa": 104.142, "mean_coordination": 4.762, "mean_bond_length_angstrom": 2.0, "formation_energy_ev_per_atom": -1.85, "static_dielectric_constant": 14.342, "refractive_index": 2.042, "bulk_modulus_gpa": 91.566, "shear_modulus_gpa": 39.736, "electronic_dielectric_constant": 3.987, "hse06_gap_between_levels_at_gamma_ev": 2.784, "failures": [], "structure_from_the_learned_potential": {"cubic_cell_side_angstrom": 10.841, "positions_angstrom": {"Ga": [[3.667, 5.907, 5.775], [7.911, 7.424, 1.986], [9.598, 0.993, 6.512], [9.563, 2.34, 3.793], [2.454, 9.146, 2.083], [5.921, 6.695, 10.337], [0.5, 1.896, 9.261], [10.504, 4.93, 1.983], [1.658, 7.306, 7.556], [5.467, 9.491, 2.875], [6.222, 5.111, 7.774], [8.875, 4.157, 6.321], [9.33, 2.351, 0.605], [1.337, 1.817, 1.925], [5.422, 3.303, 10.267], [9.471, 7.144, 6.815], [10.766, 7.591, 0.538], [7.082, 4.516, 1.565], [4.003, 3.192, 2.609]], "In": [[2.892, 3.967, 7.893], [3.058, 8.744, 10.014], [8.611, 8.603, 9.75], [2.714, 5.447, 0.097], [3.579, 1.203, 5.02], [6.801, 1.582, 2.646], [0.099, 7.433, 4.059], [7.068, 9.792, 7.209], [4.312, 0.765, 8.139], [6.778, 6.647, 4.8], [1.142, 3.968, 4.525], [10.699, 5.012, 9.24], [6.356, 2.471, 5.882]], "O": [[6.368, 6.781, 8.544], [6.37, 4.955, 10.768], [0.757, 5.637, 3.327], [2.288, 0.938, 9.049], [4.478, 5.289, 7.291], [10.572, 0.655, 8.027], [9.794, 9.204, 0.55], [6.158, 8.228, 6.077], [4.123, 6.979, 10.455], [9.907, 3.958, 4.871], [1.92, 8.542, 3.768], [7.181, 7.75, 0.336], [5.851, 0.629, 6.727], [8.76, 8.513, 7.696], [2.987, 2.289, 1.319], [0.968, 3.384, 8.295], [3.179, 10.118, 0.678], [0.249, 1.599, 0.306], [5.778, 3.138, 1.58], [7.282, 10.118, 9.258], [4.246, 8.285, 2.269], [1.709, 7.821, 0.856], [0.673, 5.076, 0.43], [5.121, 2.314, 3.999], [0.373, 7.402, 6.243], [4.426, 10.244, 4.215], [3.733, 3.961, 9.855], [0.161, 3.08, 2.677], [8.448, 2.446, 6.989], [8.816, 7.183, 5.047], [9.036, 1.245, 2.251], [6.141, 10.749, 1.727], [8.863, 4.008, 1.553], [7.749, 2.439, 4.255], [3.556, 4.911, 2.007], [7.658, 1.875, 10.764], [2.183, 4.902, 5.998], [4.822, 6.024, 4.43], [3.231, 7.6, 6.49], [8.395, 10.627, 5.841], [5.036, 1.446, 10.018], [6.968, 5.954, 2.692], [3.919, 2.39, 6.783], [7.045, 4.714, 6.088], [2.519, 2.578, 3.829], [1.514, 8.798, 8.608], [9.973, 6.932, 9.866], [10.601, 1.323, 4.99], [9.69, 3.17, 9.706], [9.396, 5.423, 7.525], [9.701, 6.84, 1.995], [10.146, 9.357, 3.684], [7.106, 8.552, 3.291], [2.17, 10.627, 5.878], [6.331, 3.453, 8.539], [1.826, 5.922, 8.762], [1.211, 0.053, 2.505], [4.396, 9.509, 8.532]], "Zn": [[4.234, 6.493, 2.67], [3.254, 1.026, 10.793], [8.463, 9.242, 4.567], [3.229, 9.033, 5.154], [8.019, 2.558, 8.95], [6.52, 0.261, 10.668], [1.411, 10.496, 7.717], [4.958, 7.908, 7.575], [10.125, 10.429, 1.955], [0.773, 10.532, 4.422]]}}, "structure_relaxed_by_dft": {"cubic_cell_side_angstrom": 10.776, "positions_angstrom": {"Ga": [[3.643, 5.861, 5.736], [7.879, 7.461, 1.933], [9.504, 0.947, 6.499], [9.502, 2.297, 3.789], [2.479, 9.044, 2.095], [5.951, 6.708, 10.243], [0.485, 1.855, 9.218], [10.433, 4.892, 2.021], [1.632, 7.243, 7.532], [5.443, 9.449, 2.829], [6.215, 5.068, 7.749], [8.801, 4.107, 6.292], [9.286, 2.32, 0.644], [1.351, 1.785, 1.955], [5.379, 3.288, 10.23], [9.371, 7.083, 6.793], [10.723, 7.457, 0.512], [7.039, 4.524, 1.524], [3.964, 3.205, 2.601]], "In": [[2.866, 3.967, 7.889], [3.087, 8.721, 9.952], [8.628, 8.666, 9.638], [2.682, 5.483, 0.124], [3.585, 1.198, 4.998], [6.776, 1.611, 2.553], [0.112, 7.369, 4.059], [6.92, 9.729, 7.131], [4.26, 0.781, 8.07], [6.728, 6.606, 4.765], [1.127, 3.913, 4.553], [10.597, 4.959, 9.191], [6.304, 2.469, 5.824]], "O": [[6.438, 6.764, 8.456], [6.403, 4.959, 10.634], [0.777, 5.58, 3.347], [2.271, 0.915, 8.993], [4.457, 5.341, 7.309], [10.466, 0.59, 8.021], [9.779, 9.114, 0.554], [6.021, 8.178, 5.99], [4.143, 6.949, 10.32], [9.839, 3.933, 4.847], [1.933, 8.454, 3.78], [7.159, 7.842, 0.283], [5.709, 0.609, 6.568], [8.673, 8.516, 7.587], [2.962, 2.31, 1.299], [0.935, 3.346, 8.238], [3.185, 10.059, 0.699], [0.258, 1.542, 0.327], [5.704, 3.173, 1.536], [7.37, 10.26, 9.112], [4.271, 8.197, 2.22], [1.742, 7.725, 0.835], [0.614, 5.127, 0.442], [5.09, 2.32, 3.946], [0.34, 7.35, 6.23], [4.359, 10.197, 4.124], [3.689, 3.956, 9.84], [0.15, 3.046, 2.662], [8.363, 2.401, 6.965], [8.749, 7.098, 5.007], [8.997, 1.185, 2.262], [6.084, 10.707, 1.675], [8.796, 3.975, 1.603], [7.687, 2.446, 4.201], [3.519, 4.916, 1.998], [7.56, 1.893, 0.032], [2.147, 4.883, 6.011], [4.819, 5.877, 4.403], [3.188, 7.548, 6.46], [8.25, 10.605, 5.774], [4.995, 1.429, 9.94], [6.815, 6.006, 2.589], [3.878, 2.432, 6.743], [6.983, 4.671, 6.034], [2.481, 2.543, 3.81], [1.519, 8.739, 8.591], [9.89, 6.911, 9.741], [10.556, 1.307, 5.005], [9.607, 3.116, 9.675], [9.283, 5.367, 7.516], [9.631, 6.783, 2.001], [10.106, 9.285, 3.693], [7.083, 8.542, 3.265], [2.195, 10.561, 5.878], [6.271, 3.387, 8.48], [1.802, 5.869, 8.754], [1.245, 0.019, 2.526], [4.478, 9.454, 8.483]], "Zn": [[4.456, 6.402, 2.592], [3.232, 1.026, 10.743], [8.418, 9.198, 4.552], [3.265, 8.964, 5.141], [7.936, 2.459, 8.934], [6.458, 0.23, 10.576], [1.382, 10.413, 7.67], [4.899, 7.754, 7.558], [10.112, 10.339, 1.949], [0.799, 10.44, 4.434]]}}, "run_times": ["r²SCAN response to a field in our DFT code, 4 runs (100 to 102 atoms): 26 to 31 s each on one H100."]}